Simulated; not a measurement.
{"formula": "CaSn2N2", "space_group": "R-3m", "property": "one free layer's structure and bands, and the energy to peel it off the crystal", "method": {"name": "r²SCAN+rVV10, with HSE06 for the gap that is marked so", "program": "dft", "known_error": "In our tests its exfoliation energies lay within the wide scatter of measurements for three crystals and 35% under the one measurement for a fourth, the gaps of 11 monolayers were on average a fifth narrower than tunnelling spectra give on a substrate (which itself narrows them), and the ionisation energies of three dichalcogenides were within 0.15 eV of the usual values on a substrate, so that with the narrow gaps their affinities came out 0.4 to 0.6 eV too large, while wide-gap BN's ionisation energy was 1.5 eV too small. Those tests were all without HSE06."}, "notes": ["The layer's other figures leave out spin–orbit coupling.", "The layer was relaxed with about 14 Å of vacuum between its images, keeping its symmetry, and wasn't tested for distortions or unstable vibrations. Its cell is converged to about 0.3% by its stress, with any steps made between relaxations in fixed cells.", "The space group and the ground state are the bulk crystal's, as are the sizes of the errors in the later notes, though their warnings about the method hold for the layer too.", "The remaining notes are on the crystal's structure and ground state.", "The gap in r²SCAN+rVV10 is typically 20 to 30% too narrow, by our tests."], "caution": "Some of these results are doubtful; see the notes after them.", "structure": {"free_layer": {"layer_group_in_its_standard_setting": "p-3m1", "cell": {"a": 3.338, "b": 3.338, "gamma": 120.0}, "columns": ["element", "x", "y", "height_Å"], "atoms": [["Ca", 0.0, 0.0, 0.0], ["Sn", 0.3333, 0.6667, -2.768], ["Sn", 0.6667, 0.3333, 2.768], ["N", 0.6667, 0.3333, -1.528], ["N", 0.3333, 0.6667, 1.528]], "relaxed_in": "r²SCAN+rVV10"}, "bulk_crystal": {"cell": {"a": 3.344, "c": 28.279}, "sites": [["Ca", "3a", 0, 0, 0], ["Sn", "6c", 0, 0, 0.2356], ["N", "6c", 0, 0, 0.3873]], "relaxed_in": "r²SCAN+rVV10", "starting_structure": "a calculated one from the Alexandria database"}}, "values": {"exfoliation_energy_meV_per_Å2": 19.9, "exfoliation_energy_meV_per_atom": 38, "exfoliation_energy_from_a_better_stacking_meV_per_Å2": 24.0, "layer_band_gap_eV": 2.18, "layer_gap_is_direct": null, "layer_least_direct_gap_eV": 2.21, "layer_least_direct_gap_at": "M", "layer_band_gap_hse06_eV": 2.49, "layer_band_gap_with_spin_orbit_eV": 2.17, "layer_ionisation_energy_eV": 5.92, "layer_electron_affinity_eV": 3.75, "layer_magnetic_order": "none", "layer_thickness_between_outermost_nuclei_Å": 5.54, "layer_strain_when_freed_percent": -0.2, "layer_spacing_in_the_crystal_Å": 9.43, "shortest_contact_between_layers_Å": 4.35}, "ground_state": {"method": "r²SCAN+rVV10", "program": "dft", "energy_above_hull_meV_per_atom": 98, "magnetic_order": "none"}, "notes_on_the_results": {"notes": ["By an estimate from runs of rigid layers, the crystal would gain 4.1 meV/Å² by sliding its layers to another stacking.", "The layer's gap comes out indirect, with its valence top at K and its conduction bottom at M, but by under 0.1 eV, too little for the method to settle.", "In HSE06, by the DFT code, at the same positions and without spin–orbit coupling, the layer's gap is 2.49 eV, direct or nearly so. The crystal's gap in HSE06 is 1.86 eV.", "In the DFT code's r²SCAN+rVV10, the layer's gap is 2.17 eV with spin–orbit coupling and 2.18 eV without.", "The shortest contact between the crystal's layers is Sn–Sn, which may be partly a chemical bond, unlike those in the van der Waals crystals of our tests."]}, "run_times": {"this_property": ["r²SCAN+rVV10 single point, 9 runs (5 atoms): from 5 s (36 k-points, cell with vacuum) to 10 s (147 k-points) on 4 vCPUs (AMD EPYC), summing to 71 s.", "r²SCAN+rVV10 relaxation in a fixed cell, 3 runs (5 atoms, 49 k-points, cell with vacuum): from 8 s to 10 s (both of those: 4 steps) on 4 vCPUs (AMD EPYC), summing to 26 s.", "r²SCAN+rVV10 single point with band energies, 4 runs (5 atoms, 49 k-points, cell with vacuum): from 8 s (bands at 24 k-points) to 14 s (bands at 40 k-points) on 4 vCPUs (AMD EPYC), summing to 45 s.", "HSE06 single point with band energies, 2 runs (5 atoms): 12 s (169 k-points, bands at 3 k-points) and 15 s (98 k-points, bands at 4 k-points, cell with vacuum) on 16 vCPUs (AMD EPYC).", "r²SCAN+rVV10+SOC single point with band energies (5 atoms, 36 k-points, bands at 10 k-points, cell with vacuum): 15 s on 4 vCPUs (AMD EPYC).", "Together these used 18 vCPU-minutes."]}}